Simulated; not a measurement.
{"formula": "C16H8O10Sc2", "space_group": "I4_122", "property": "band gap", "method": {"name": "HSE06, without phonons or spin–orbit coupling, but for the values that name the coupling", "program": "dft", "known_error": "In our tests on crystals other than halides to which it gave 4 to 6 eV, HSE06 missed 14 measured band gaps by 0.4 eV on average, nearly always too narrow, and 28 edges of absorption by as much, either way."}, "notes": ["Coordinates of k are in the reciprocal axes of the conventional cell."], "values": {"band_gap_eV": 4.05, "gap_type": "direct", "valence_top_at": "Γ", "conduction_bottom_at": "Γ", "least_direct_gap_eV": 4.05, "band_gap_with_spin_orbit_eV": 4.05}, "structure": {"cell": {"a": 15.372, "c": 12.447}, "sites": [["Sc", "8e", 0.1836, 0.8164, 0], ["H", "8c", 0, 0, 0.1279], ["H", "8f", 0.693, 0.25, 0.125], ["H", "16g", 0.0636, 0.6245, 0.8254], ["C", "8c", 0, 0, 0.2148], ["C", "8c", 0, 0, 0.4407], ["C", "16g", 0.0365, 0.5689, 0.8669], ["C", "16g", 0.038, 0.5682, 0.9788], ["C", "16g", 0.082, 0.6403, 0.0377], ["O", "8f", 0.7555, 0.25, 0.125], ["O", "16g", 0.0995, 0.7087, 0.9862], ["O", "16g", 0.1006, 0.6277, 0.1352]], "relaxed_in": "r²SCAN+rVV10", "starting_structure": "a measured one from the Crystallography Open Database"}, "ground_state": {"method": "r²SCAN+rVV10", "program": "dft", "energy_above_hull_meV_per_atom": 170, "band_gap_eV": 3.32, "magnetic_order": "none"}, "notes_on_the_results": {"notes": ["The valence bands are as high at the zone-boundary point k = (1, 0, 0), to within 0.01 eV.", "Spin–orbit coupling doesn't change the gap in r²SCAN on this structure, and so is taken not to change HSE06's."]}, "run_times": {"this_property": ["HSE06 single point with band energies (72 atoms, 2×2×2 k-mesh, bands at 1 k-point): 27 s on 32 vCPUs (AMD EPYC).", "r²SCAN single point, 2 runs (72 atoms): 11 s (2×2×2 k-mesh) and 23 s (3×3×3 k-mesh) on 16 vCPUs (AMD EPYC).", "r²SCAN single point with band energies, 2 runs (72 atoms, 2×2×2 k-mesh): 36 s (bands at 13 k-points) and 51 s (bands at 29 k-points) on 16 vCPUs (AMD EPYC).", "r²SCAN+SOC single point with band energies (72 atoms, 2×2×2 k-mesh, with a search for the band edges over many further k-points): 4.5 min on 16 vCPUs (AMD EPYC).", "Together these used 2.0 vCPU-hours.", "Of these, the runs added for a study of the band edges with spin–orbit coupling (methods run: r²SCAN, r²SCAN+SOC) used 1.7 vCPU-hours.", "A calculation may also rest on runs that weren't added for it."]}}